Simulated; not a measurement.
{"title": "Diffusion of La through W₂C, by W vacancies", "series": ["Guests in W₂C, on the W site", "La in conducting carbides, on a metal's site"], "method": "Plane-wave PAW DFT in our DFT code, in a neutral periodic cell of the ideal crystal, of fixed size, at 0 K, with no zero-point energy or spin–orbit coupling. The learned potential PET-OMat-S 1.0 proposed starting structures, and gives none of the values. r²SCAN relaxed them with quicker settings: a 2×2×2 k-mesh, a smearing of 0.2 eV, coarser grids, larger cores for a host's late metals, and plane waves that fade out around 390 eV. r²SCAN's energies are single points at those structures, on a 6×6×6 mesh (interpolated from a coarser one) with that cutoff at 390 eV and a search for lower electronic and magnetic states, and are extrapolated from a smearing of 0.1 eV to none. PBEsol, RPBE and optB86b-vdW gave single points on the coarse mesh, with spin only where r²SCAN has moments and with those structures stretched to each one's own lattice, and take r²SCAN's correction for the mesh.", "search": "The potential found 28 forms and tried 117 paths between them. r²SCAN then made 23 relaxations, screened the saddles that could matter by single points, and made 15 climbing-image elastic bands, from bent starts. No saddle's vibrations were calculated. The search allows one vacancy, within 5.3 Å of the guest, and at most one host atom on a wrong site, so it leaves out clusters of vacancies. This is diffusion through the perfect lattice, while in a real film grain boundaries are often much faster.", "definitions": "The migration barrier is the highest saddle of the lowest path found on which the guest can travel without end, over the defect's lowest form. The pair has to travel as a whole, so the vacancy must also get round the guest, or leave it and come back. A binding energy is positive where the two attract. The activation energies are the highest saddle over the lone guest on its site, with and without the cost of making the vacancy, and hold at low temperature while few guests are paired. But where a vacancy costs less than the binding energy, most guests on these sites are paired in equilibrium, so the one with equilibrium vacancies counts from the pair, and equals the migration barrier. Clusters aren't allowed for. A guest that prefers another sort of site has to pay that difference too. A removed host atom goes to a reservoir at either of two limits. Each is where the host meets that pure element (body-centred cubic W; diamond) or, if that comes first, where the other element's vacancies cost nothing. Each method has its own limits, which are named as in r²SCAN. These are outer bounds, which ignore antisites, the host's other compounds and any that the guest would form. A relaxation volume is by how much the defect would swell the crystal at a fixed shape (which the bulk modulus also assumes), and directions are on the conventional cell's three axes.", "known_errors": "Against measurements, the main method's activation energies with equilibrium vacancies, taken at a pure element's chemical potential or midway between the two and not at these records' narrower limits, were 51% off on average (2.25 eV, and at worst 101% too high, for Mo in MoSi₂) for 10 cases in TiC, ZrC, NbC, NiAl, MoSi₂, TiSi₂, CoSi₂ and TiN, and 9 were too high. That misses our mark for the values. The other functionals erred alike. The cell's size and the search's limits explain a part. The rest, which wasn't tested, is probably that real samples are off stoichiometry, and diffuse by clusters of defects or along boundaries. So diffusion in a real film may be many decades faster. The barrier wasn't checked apart from the other terms. In tests, a final mesh 1.6 times as dense moved 9 barriers by 0.01 eV on average (0.4% of their size, and 0.03 eV at most), and 21 vacancies' formation energies by 0.03 eV on average (1.4% of their size, and 0.13 eV at most). Cells of twice the size moved 14 barriers by 0.09 eV on average (3.0% of their size, and 0.39 eV at most), and 12 vacancies' formation energies by 0.07 eV on average (2.3% of their size, and 0.29 eV at most). VASP in our DFT code's place moved 7 barriers by 0.01 eV on average (0.3% of their size, and 0.02 eV at most), and 4 vacancies' formation energies by 0.01 eV on average (0.3% of their size, and 0.02 eV at most). The search can miss a lower path or form. Of 53 routes that a test searched again, twice as hard and with other potentials, 4 ended with a saddle or a resting form over 0.1 eV lower, and 2 with one that much higher, by up to 23% of the barrier. Binding energies are less sure in proportion. The denser mesh moved 7 of them by 0.03 eV on average (9% of their size, and 0.06 eV at most), and the larger cells moved 10 by 0.04 eV (10%, and 0.14 eV at most).", "host": {"name": "W₂C", "structure": "ε-Fe₂N type, a hexagonal metal with half its octahedral holes filled", "space_group": "P-31m (162)", "r²SCAN lattice constants, Å": [5.226, 5.226, 4.745], "r²SCAN bulk modulus, GPa": 352, "supercell": "108 sites, at least 11.48 Å from their images", "formation energy, eV per atom": {"r²SCAN": -0.03, "PBEsol": -0.08, "RPBE": -0.05, "optB86b-vdW": -0.07}, "r²SCAN mean Bader charges, e": {"W": 0.89, "C": -1.78}, "r²SCAN chemical potentials, in eV from the pure elements'": {"W-rich": {"W": 0.0, "C": -0.08}, "C-rich": {"W": -0.04, "C": 0.0}}}, "values": {"migration barrier, eV": {"r²SCAN": 4.47, "PBEsol": 4.5, "RPBE": 4.16, "optB86b-vdW": 4.3}, "vacancy's formation energy, eV": {"against pure W": {"r²SCAN": 1.42, "PBEsol": 1.89, "RPBE": 1.39, "optB86b-vdW": 1.73}, "W-rich": {"r²SCAN": 1.42, "PBEsol": 1.87, "RPBE": 1.37, "optB86b-vdW": 1.7}, "C-rich": {"r²SCAN": 1.38, "PBEsol": 1.76, "RPBE": 1.31, "optB86b-vdW": 1.63}}, "activation energy with equilibrium vacancies, eV": {"W-rich": {"r²SCAN": 4.47, "PBEsol": 4.5, "RPBE": 4.16, "optB86b-vdW": 4.3}, "C-rich": {"r²SCAN": 4.47, "PBEsol": 4.5, "RPBE": 4.16, "optB86b-vdW": 4.3}}, "binding energy of the lowest pair, eV": {"r²SCAN": 2.51, "PBEsol": 2.38, "RPBE": 2.13, "optB86b-vdW": 2.32}, "activation energy at a fixed concentration of vacancies, eV": {"r²SCAN": 1.97, "PBEsol": 2.12, "RPBE": 2.02, "optB86b-vdW": 1.98}, "r²SCAN binding energy of a pair 5.2 Å apart, partly with the quicker settings, eV": 0.02, "the path's highest hop that moves the guest": {"in which": "an atom of W moves 2.92 Å and the guest moves 1.36 Å", "its top over the lowest pair, eV": {"r²SCAN": 4.13, "PBEsol": 4.16, "RPBE": 3.98, "optB86b-vdW": 4.04}}, "directions": "That barrier is for travel within the (0 0 1) plane or any equivalent. A vacancy that goes further than 5.3 Å from the guest wasn't tried, and might open more directions at that barrier.", "migration barrier in all three dimensions (an upper bound), eV": {"r²SCAN": 4.68, "PBEsol": 4.81, "RPBE": 4.42, "optB86b-vdW": 4.57}, "agreement": "r²SCAN, PBEsol, RPBE and optB86b-vdW put the migration barrier from 4.16 to 4.50 eV, a spread of 8% of r²SCAN's value."}, "rates": {"about": "Each is log₁₀ of a rate in s⁻¹, as ν exp(−E/kT) with that functional's energy. ν is 2.6 THz, the frequency in a sine-shaped well of the limiting hop's r²SCAN height, length and mass. That leaves out the entropy and the number of equivalent hops, which can add two or more decades, and an error of 0.1 eV is 0.75 decades at 400 °C.", "one pair's passages over the highest saddle": {"100 °C": {"r²SCAN": -48.0, "PBEsol": -48.3, "RPBE": -43.7, "optB86b-vdW": -45.7}, "400 °C": {"r²SCAN": -21.1, "PBEsol": -21.3, "RPBE": -18.7, "optB86b-vdW": -19.8}, "800 °C": {"r²SCAN": -8.6, "PBEsol": -8.7, "RPBE": -7.1, "optB86b-vdW": -7.8}}}, "the lowest form, in r²SCAN": {"form": "The guest lies off the sites, 1.47 Å from the nearest. Empty sites: W (1.5 Å from the guest), W (1.5 Å from the guest).", "guest's nearest atoms' distances, Å": {"C": [2.62, 2.62, 2.73, 2.73, 2.73, 2.73], "W": [2.78, 2.78, 2.78, 2.78, 3.39, 3.39, 3.39, 3.39]}, "guest's Bader charge, e": 1.26, "guest's Bader volume, Å³": 17.3, "guest's moment, μB": 0.0, "relaxation volume, Å³": 4.1, "atoms around the guest (x y z from it, Å)": "C -1.31 -2.27 0.05; C 1.31 2.27 -0.05; C -1.29 0.79 -2.27; C 1.33 -0.72 -2.27; C 1.29 -0.79 2.27; C -1.33 0.72 2.27; W -0.46 2.47 -1.19; W 2.37 0.83 -1.19; W -2.37 -0.83 1.19; W 0.46 -2.47 1.19; W -3.08 0.79 -1.19; W -2.22 2.27 1.19; W 2.22 -2.27 -1.19; W 3.08 -0.79 1.19"}, "the highest saddle, in r²SCAN": {"on a hop in which": "an atom of W moves 3.07 Å and an atom of C moves 1.77 Å", "guest's nearest atoms' distances, Å": {"C": [2.44, 2.46, 2.6], "W": [2.86, 2.99, 3.02, 3.05, 3.07]}, "guest's Bader charge, e": 1.16, "guest's Bader volume, Å³": 17.4, "guest's moment, μB": 0.0, "relaxation volume, Å³": 11.0, "atoms around the guest (x y z from it, Å)": "C 1.86 0.22 -1.57; C -0.88 1.74 -1.50; C -0.13 -1.97 1.70; W -1.91 0.23 2.11; W 0.06 -2.98 -0.25; W 0.96 1.84 2.19; W 1.74 -1.65 1.88; W -2.75 -1.35 -0.24; W 2.86 -1.35 -0.47; W 0.97 -1.29 -2.76; W -2.66 1.75 -0.34; W 2.71 1.72 -0.32; W -0.02 3.25 -0.29; W -1.76 0.28 -2.75; W 0.88 1.72 -2.68"}, "path": {"about": "Energies here are r²SCAN's with the quicker settings, over form A, which is the lowest with the final ones. These hops can be repeated without end, and each round advances the guest by 2.61 Å along [1 0 0] on average.", "forms": {"A": {"energy, eV": 0.0, "form": "The guest lies off the sites, 1.47 Å from the nearest. Empty sites: W (1.5 Å from the guest), W (1.5 Å from the guest)."}, "B": {"energy, eV": 2.54, "form": "The guest is on a site of W, 0.11 Å from its centre. Empty site: W (5.1 Å from the guest)."}, "C": {"energy, eV": 2.09, "form": "The guest is on a site of W, 0.51 Å from its centre. Empty site: W (2.6 Å from the guest)."}, "D": {"energy, eV": 2.16, "form": "The guest is on a site of W, 0.3 Å from its centre. Empty site: W (2.7 Å from the guest)."}, "E": {"energy, eV": 2.43, "form": "The guest is on a site of W, 0.1 Å from its centre. Empty site: W (5.1 Å from the guest)."}, "F": {"energy, eV": 1.89, "form": "The guest lies off the sites, 0.85 Å from the nearest. Empty or shared sites: W (0.8 Å from the guest), C (1.6 Å from the guest), W (2.1 Å from the guest), C (4.1 Å from the guest). An atom of C (2.6 Å from the guest) lies off the sites, 1.42 Å from an atom of C. An atom of C (3.4 Å from the guest) lies off the sites, 1.42 Å from an atom of C."}, "G": {"energy, eV": 1.64, "form": "The guest is on a site of W, 0.49 Å from its centre. Empty site: W (2.5 Å from the guest)."}}, "hops": [{"from": "A", "to": "B", "in which": "an atom of W moves 2.92 Å and the guest moves 1.36 Å", "top, eV": 4.13}, {"from": "B", "to": "C", "in which": "an atom of W moves 2.72 Å", "top, eV": 4.34}, {"from": "C", "to": "D", "in which": "the guest moves 2.32 Å", "top, eV": 2.88}, {"from": "D", "to": "E", "in which": "an atom of W moves 2.84 Å", "top, eV": 4.17}, {"from": "E", "to": "F", "in which": "an atom of W moves 3.07 Å and an atom of C moves 1.77 Å", "top, eV": 4.46}, {"from": "F", "to": "G", "in which": "an atom of C moves 1.75 Å", "top, eV": 2.9}, {"from": "G", "to": "G", "in which": "the guest moves 2.05 Å", "top, eV": 2.13}, {"from": "G", "to": "F", "in which": "an atom of C moves 1.75 Å", "top, eV": 2.9}, {"from": "F", "to": "E", "in which": "an atom of W moves 3.07 Å and an atom of C moves 1.77 Å", "top, eV": 4.46}, {"from": "E", "to": "D", "in which": "an atom of W moves 2.84 Å", "top, eV": 4.17}, {"from": "D", "to": "C", "in which": "the guest moves 2.32 Å", "top, eV": 2.88}, {"from": "C", "to": "B", "in which": "an atom of W moves 2.72 Å", "top, eV": 4.34}, {"from": "B", "to": "A", "in which": "an atom of W moves 2.92 Å and the guest moves 1.36 Å", "top, eV": 4.13}]}, "run_times": ["r²SCAN relaxation of the perfect supercell, in our DFT code (108 atoms): 67 s on 16 vCPUs (AMD EPYC).", "r²SCAN single points at the full cutoff, on the fine mesh with a search for lower electronic states, and on the coarse mesh, in our DFT code, 2 runs (107 to 108 atoms): 390 to 398 s each on 32 vCPUs (AMD EPYC, Intel Xeon).", "single points in PBEsol, RPBE, optB86b-vdW, in our DFT code, 2 runs (107 to 108 atoms): 149 to 164 s each on 8 vCPUs (AMD EPYC).", "relaxations of a reference crystal or molecule in each functional, in our DFT code, 8 runs (1 to 9 atoms): 4 to 70 s each on 8 vCPUs (AMD EPYC).", "a search for forms and paths with the learned potential PET-OMat-S 1.0, which only proposes structures (107 atoms): 1,507 s on 8 vCPUs (AMD EPYC).", "a stretch of the search for the lowest path, which is many r²SCAN relaxations and elastic bands, in our DFT code (107 atoms): 421 s on one H100.", "r²SCAN single points at the full cutoff, on the fine mesh with a search for lower electronic states, and on the coarse mesh, in our DFT code, 7 runs (107 to 108 atoms): 29 to 41 s each on one H100.", "single points in PBEsol, RPBE, optB86b-vdW, in our DFT code, 2 runs (107 to 108 atoms): 19 to 33 s each on one H100.", "a search for single sites' forms with the learned potential PET-OMat-S 1.0, which only proposes structures, 2 runs (107 to 108 atoms): 66 to 412 s each on 4 vCPUs (AMD EPYC).", "r²SCAN relaxations of one site, in our DFT code, 2 runs (107 to 108 atoms): 102 to 577 s each on 8 vCPUs (AMD EPYC, AMD EPYC 9755)."]}